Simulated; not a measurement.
{"formula": "TiSn3O8", "space_group": "Immm", "property": "barrier to an ion's migration", "of": {"ion": "O", "charge": -2, "mechanism": "vacancy", "path": "the easiest that leads in all three directions"}, "method": {"name": "r²SCAN in a supercell, on paths from nudged elastic bands in the learned potential PET-MAD", "program": "The DFT code, with UPET 0.3.1 and ASE 3.30 for the paths", "known_error": "For doubly charged ions in crystals without moments we have compared only four barriers with measurements, which plain r²SCAN missed by 0.1 to 0.3 eV, three of them too low."}, "notes": ["The barrier is the least energy, above the lowest form of one isolated vacancy, at which the hops that were found join into one network in three directions. The energy to make the vacancy, its binding to other defects, and zero-point motion are left out.", "The supercell has 48 atoms and repeats every 9.2 Å, with the crystal's lattice held. The vacancy is made by removing O²⁻, against a uniform background charge, so no polaron goes with it.", "The potential's own values come from structures that the learned potential PET-MAD relaxed and DFT didn't. The potential was trained on r²SCAN, and has no notion of charge.", "An element's sites are numbered in the order in which the structure lists them.", "Fixed settings of the search for hops, unless a run says otherwise: BFGS relaxes the defect's forms to 0.015 eV/Å or for 150 steps, whichever comes first. A band starts with 5 to 9 images between its ends, and has springs of 1 eV/Å² and the improved tangent. FIRE moves it to 0.3 eV/Å or for 25 steps, and then, with its top image climbing and looser limits for the others, to 0.04 eV/Å or for 80 steps. A band that passes a resting place is split there. A top image that hasn't settled is then moved on its own, by BFGS. A hop is given up if its ends relax to other places, if over 0.12 eV/Å is left on its top image, or if an atom jumps over 2.2 Å between images. In a larger cell BFGS relaxes each form and saddle to 0.01 eV/Å or for 110 steps, with a saddle kept from moving along its band. Any band still running 120 minutes into the search is stopped, and so is any relaxation at 180 minutes.", "Fixed settings of DFT's correction of a hop: it takes up to 10 quasi-Newton steps, which start from the potential's force constants and move no atom over 0.2 Å. They end once the next is predicted to change the energy by under 0.02 eV, or 0.06 after the last that is allowed, and that change is added. A saddle whose first forces reach 0.15 eV/Å (rms) is also tested by a step off it, if any step is left.", "The values leave out spin–orbit coupling.", "The remaining notes are on the crystal's structure and ground state.", "The gap in r²SCAN is typically 20 to 30% too narrow, by our tests."], "caution": "Some of these results are doubtful; see the notes after them.", "values": {"barrier_in_all_three_directions_eV": 1.49, "hops_calculated_in_DFT": [{"between": "O3 and O1", "length_Å": 2.96, "saddle_above_the_lowest_form_eV": 1.21}, {"between": "O3 and O1", "length_Å": 2.81, "saddle_above_the_lowest_form_eV": 1.49}, {"between": "O3 and O2", "length_Å": 2.9, "saddle_above_the_lowest_form_eV": 1.76}, {"between": "O3 and O2", "length_Å": 2.87, "saddle_above_the_lowest_form_eV": 1.78}], "energy_above_the_lowest_form_eV": {"O3": 0.0, "O1": 0.32, "O2": 0.65}, "neighbours_of_the_moving_ion": {"at_the_limiting_saddle": "1 Ti at 1.82 Å and 2 Sn at 2.40 to 2.49 Å", "nearest_other_atom_there": "O at 2.46 Å", "nearest_Ti_there_had_they_not_moved": "1.65 Å", "nearest_Ti_when_it_is_on_its_lattice_site": "1 at 2.00 Å"}, "by_the_learned_potential_alone": {"barrier_in_all_three_directions_without_size_correction_eV": 1.65, "energies_along_the_limiting_hop_without_size_correction_eV": [0.0, 0.48, 1.2, 1.65, 1.2, 0.55, 0.15], "limiting_hop_bows_by_Å": 0.3}}, "structure": {"cell": {"a": 6.291, "b": 6.669, "c": 6.681}, "sites": [["Ti", "2a", 0, 0, 0], ["Sn", "2b", 0, 0.5, 0.5], ["Sn", "4f", 0.2492, 0.5, 0], ["O", "4g", 0, 0.2997, 0], ["O", "4h", 0, 0.1964, 0.5], ["O", "8m", 0.2392, 0, 0.1906]], "relaxed_in": "r²SCAN", "starting_structure": "an ordered model of a disordered alloy, made by putting other elements into a structure from the Materials Project or the Crystallography Open Database and relaxing it with the learned potential PET-OMat"}, "ground_state": {"method": "r²SCAN", "program": "dft", "energy_above_hull_meV_per_atom": 28, "magnetic_order": "none"}, "notes_on_the_results": {"notes": ["As the potential relaxes it in this supercell, without DFT, the vacancy is lowest at O3. It is 0.15 eV higher at O1 and 0.17 eV higher at O2.", "The barrier isn't corrected for the strain between the defect and its periodic copies, which is often worth 0.1 eV. The potential's correction, from a cell of 288 atoms (15.7 Å), wasn't applied, since the potential is too far from r²SCAN here. By a sum over point charges, the charge's interaction with its copies makes the barrier too high by about 0.8 eV divided by the static permittivity, which wasn't calculated.", "On the potential's vacancy and saddle, r²SCAN found forces of 0.15 eV/Å (rms). Relaxing them in r²SCAN moved atoms by up to 0.06 Å. That took 1 step for the vacancy and 1 step for the saddle.", "The easiest path, which crosses the crystal along c, takes 1.21 eV, by a calculation that rests partly on structures which only the potential relaxed.", "In the supercell the potential has 1.38 eV for the saddle that limits its own easiest path, and on the same structures, with no atom moved, a second potential, PET-OMat, has 1.22 eV.", "The search follows a limited number of forms and hops, and can miss a lower path. Of 18 candidate hops, 8 were followed to a saddle."]}, "run_times": {"this_property": ["The learned potential PET-MAD, relaxations and nudged elastic bands for a vacancy's hops (47 atoms, at least 8 paths, minima and saddles relaxed again with 287 atoms): 9.7 min on 16 vCPUs (Intel Xeon).", "The learned potential PET-MAD, finite-difference Hessian to precondition DFT's steps, 7 runs (47 atoms): 27 to 51 s each on 4 vCPUs, summing to 3.9 min.", "r²SCAN single point, 26 runs (47 atoms, 1 k-point, charged cell): 8 to 18 s each on 4 vCPUs, summing to 4.5 min.", "Together these used 3.1 vCPU-hours."]}}